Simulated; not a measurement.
{"formula": "HgAl2O4", "space_group": "I-4", "property": "orbital make-up of the electronic states", "method": {"name": "r²SCAN, with Löwdin's projections of the states", "program": "our DFT code", "known_error": "In our tests on 61 crystals, our DFT code and VASP agreed within 0.05 eV on a centre and 1 point on a share nine times in ten, but another choice of orbitals often changes a share by 10 to 60% of itself, and typically moves a centre by 0.1 eV, or by 0.3 for an early metal's d and 0.7 for a metal's p."}, "notes": ["Our DFT code projects the states on free atoms' orbitals, made orthogonal by Löwdin's method, and our own script averages over energy, so counts and shares are approximate.", "A shell's centre is the mean energy of the middle 80% of its filled states, over all its element's atoms, and its marks are the means around their 10% and 90% points. Its count includes its share of the bonds, so a formally empty shell has one too.", "What a shell has below the lowest energy that is counted, as in the 2s bands of N, O and F, is left out, so its count can be short.", "Energies are from the valence-band top, and states are counted down to −12 eV, or −17 for Hg 5d. A shell may have gaps between its marks, so its centre is a mean and needn't be a level. Weight in a distant band can pull a mark far out, and the centre too.", "The shares of the highest filled and the lowest empty state are means over any states that are degenerate with them. Those within 0.3 eV can differ, since a flatter band nearby can outweigh that state.", "These states are calculated without spin–orbit coupling, which would split Hg 5d.", "The remaining notes are on the crystal's structure and ground state.", "The gap in r²SCAN is typically 20 to 30% too narrow, by our tests."], "caution": "Some of these results are doubtful; see the notes after them.", "values": {"filled_shells": {"Hg 5d": {"electrons_per_atom": 9.9, "centre_eV": -4.68, "lower_mark_eV": -5.5, "upper_mark_eV": -2.0}, "Al 3p": {"electrons_per_atom": 0.7, "centre_eV": -3.24, "lower_mark_eV": -5.2, "upper_mark_eV": -1.3}, "O 2p": {"electrons_per_atom": 5.2, "centre_eV": -2.18, "lower_mark_eV": -5.0, "upper_mark_eV": -0.4}}, "shares_within_0.3_eV_of_the_valence_band_top_percent": {"O 2p": 83, "Hg 5d": 14, "Al 3p": 1, "the rest": 2}, "shares_within_0.3_eV_of_the_conduction_band_bottom_percent": {"O 2p": 18, "Al 3p": 1, "Hg 5d": 1, "the rest": 80}, "shares_of_the_highest_filled_state_percent": {"O 2p": 81, "Hg 5d": 16, "Al 3p": 1, "the rest": 2}, "shares_of_the_lowest_empty_state_percent": {"O 2p": 15, "Hg 5d": 1, "the rest": 84}}, "structure": {"cell": {"a": 4.871, "c": 8.087}, "sites": [["Hg", "2a", 0, 0, 0], ["Al", "2b", 0, 0, 0.5], ["Al", "2c", 0, 0.5, 0.25], ["O", "8g", 0.1566, 0.2543, 0.3771]], "relaxed_in": "r²SCAN", "starting_structure": "a calculated one from the Open Quantum Materials Database"}, "ground_state": {"method": "r²SCAN", "program": "our DFT code", "energy_above_hull_meV_per_atom": 101, "magnetic_order": "none"}, "notes_on_the_results": {"notes": ["The rest of the states lies in shells that aren't named, such as most elements' outer s, or in no orbital, as between the atoms. At the conduction-band bottom it is so large that the named shells are a poor description. Most metals' empty p shells aren't projected on, so their neighbours' counts and shares take in part of that weight."]}, "run_times": {"this_property": ["Our DFT code, r²SCAN single point with density of states (7 atoms, 6×6×6 k-mesh, 14×14×14 k-mesh for the density of states): 26 s on 16 vCPUs (Intel Xeon)."]}}